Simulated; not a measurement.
{"formula": "UPuNiPt", "space_group": "F-43m", "property": "plasma frequency and Fermi velocity", "method": {"name": "r²SCAN", "program": "The DFT code and BoltzTraP2 26.3.1", "known_error": "In our tests on 28 metals, its plasma frequencies missed the measured ones by 13% in the median and were mostly too high, most of all in the magnets Fe and FeSn, at 1.7 and 2.6 times the measured."}, "notes": ["BoltzTraP2 interpolated the bands from 396 irreducible k-points. The sums over the Fermi surface are at 300 K, without spin–orbit coupling, averaged over magnetic domains. The plasma frequency is Drude's, unscreened. All electrons are taken to have one mean free path λ, which isn't calculated. Correlations that make electrons heavier are left out.", "In reality an actinide's 5f bands are much changed by spin–orbit coupling and by correlation, which are left out, so these figures are only a rough guide wherever those bands reach the Fermi level.", "These are the figures of the magnetic order that is given, and can change much with that order.", "The remaining notes are on the crystal's structure and ground state.", "A partly filled 5f shell has several states in r²SCAN, and a calculation can end in one that is up to 0.1 eV per atom above the lowest, with another gap and another ranking of the magnetic orders. In our tests, r²SCAN's volumes for metals with moments on uranium, plutonium or americium ran from 6% too small to 15% too large.", "The ground state's moments on uranium and plutonium are the spins alone, without the orbital moments that spin–orbit coupling brings. The real moments on uranium and plutonium, and their order, may be quite different, and in many such metals they vanish.", "r²SCAN can give a metal moments that are too large, or that the real one lacks, and can choose the wrong order."], "caution": "The crystal's structure or ground state is in some doubt; see the notes after the results.", "values": {"plasma_frequency_eV": 2.05, "rms_fermi_velocity_1e5_m_per_s": 1.84, "resistivity_times_mean_free_path_1e-16_ohm_m2": 23.2}, "structure": {"cell": {"a": 6.569}, "sites": [["U", "4a", 0, 0, 0], ["Pu", "4c", 0.25, 0.25, 0.25], ["Ni", "4b", 0.5, 0.5, 0.5], ["Pt", "4d", 0.75, 0.75, 0.75]], "relaxed_in": "r²SCAN", "starting_structure": "a calculated one from the Alexandria database"}, "ground_state": {"method": "r²SCAN", "program": "dft", "energy_above_hull_meV_per_atom": 137, "magnetic_order": "antiferromagnetic"}, "notes_on_the_results": {"notes": ["On their own k-mesh, these sums have 0.84 states per eV and atom at the Fermi level.", "The remaining notes are on the crystal's structure and ground state.", "In its magnetic order, a distortion strains the crystal by up to 0.8% and shifts atoms by up to 0.02 Å, which is averaged out in the structure that is given.", "DFT can miss strong correlation in the 5f bands of uranium and plutonium, so the real states at the Fermi level may be quite different.", "Spin–orbit coupling takes the ground state's density of states at the Fermi level from 0.89 to 1.41 per eV per atom. So large a change may come from a sharp peak, and is then unreliable."]}, "run_times": {"this_property": ["r²SCAN single point with band energies, 5 runs (8 atoms, 784 k-points, spin-polarised): from 58 s (bands at 58 k-points) to 3.0 min (bands at 320 k-points) on 16 vCPUs (Intel Xeon), summing to 10 min.", "BoltzTraP2, band interpolation and Boltzmann transport, 3 runs (8 atoms): from 5 s (16 bands, 396 irreducible k-points) to 7 s (16 bands, 144 irreducible k-points) on 4 vCPUs (AMD EPYC), summing to 19 s.", "Together these used 2.7 vCPU-hours."]}}